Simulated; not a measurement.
{"formula": "NpHf2Se6", "space_group": "C2/m", "property": "orbital make-up of the electronic states", "method": {"name": "r²SCAN+rVV10, with Löwdin's projections of the states", "program": "our DFT code", "known_error": "In our tests on 61 crystals, our DFT code and VASP agreed within 0.05 eV on a centre and 1 point on a share nine times in ten, but another choice of orbitals often changes a share by 10 to 60% of itself, and typically moves a centre by 0.1 eV, or by 0.3 for an early metal's d and 0.7 for a metal's p."}, "notes": ["Our DFT code projects the states on free atoms' orbitals, made orthogonal by Löwdin's method, and our own script averages over energy, so counts and shares are approximate.", "A shell's centre is the mean energy of the middle 80% of its filled states, over all its element's atoms, and its marks are the means around their 10% and 90% points. Its count includes its share of the bonds, so a formally empty shell has one too.", "In reality the 5f states of Np are much changed by spin–orbit coupling and by correlation, which are left out, so their figures are only a rough guide.", "The shares of the highest filled and the lowest empty state are means over any states that are degenerate with them. Those within 0.3 eV can differ, since a flatter band nearby can outweigh that state.", "The rest of the states lies in shells that aren't named, such as most elements' outer s, or in no orbital, as between the atoms. Most metals' empty p shells aren't projected on, so their neighbours' counts and shares take in part of that weight.", "The d shell of Np is wide enough to take in part of the neighbours' states, so its weight in the filled states can be too high.", "These states are calculated without spin–orbit coupling, which would split Hf 5d and Se 4p.", "The remaining notes are on the crystal's structure and ground state.", "A partly filled 5f shell has several states in r²SCAN, and a calculation can end in one that is up to 0.1 eV per atom above the lowest, with another gap and another ranking of the magnetic orders.", "The ground state's moments on neptunium are the spins alone, without the orbital moments that spin–orbit coupling brings. The real moments on neptunium, and their order, may be quite different, or they may vanish.", "r²SCAN puts the filled 5f levels of neptunium too high and the empty ones too low, so the real gap may be much wider than r²SCAN's.", "r²SCAN+rVV10 can choose the wrong magnetic order, or give one to a crystal that really has none."], "structure": {"cell": {"a": 16.806, "b": 3.871, "c": 7.763, "beta": 102.48}, "sites": [["Np", "2a", 0, 0, 0], ["Hf", "4i", 0.3295, 0, 0.6585], ["Se", "4i", 0.1717, 0, 0.1021], ["Se", "4i", 0.1677, 0, 0.5815], ["Se", "4i", 0.4919, 0, 0.7348]], "relaxed_in": "r²SCAN+rVV10", "starting_structure": "a calculated one from the Alexandria database"}, "values": {"filled_shells": {"Np 6d": {"electrons_per_atom": 2.3, "centre_eV": null, "lower_mark_eV": null, "upper_mark_eV": -1.3}, "Np 5f": {"electrons_per_atom": 4.0, "centre_eV": -0.69, "lower_mark_eV": -1.8, "upper_mark_eV": -0.3}, "Hf 5d": {"electrons_per_atom": 2.6, "centre_eV": null, "lower_mark_eV": null, "upper_mark_eV": -1.4}, "Se 4p": {"electrons_per_atom": 4.4, "centre_eV": -2.1, "lower_mark_eV": -3.7, "upper_mark_eV": -0.6}}, "shares_within_0.3_eV_of_the_valence_band_top_percent": {"Se 4p": 56, "Np 5f": 40, "Hf 5d": 2, "Np 6d": 1, "the rest": 2}, "shares_within_0.3_eV_of_the_conduction_band_bottom_percent": {"Np 5f": 72, "Hf 5d": 14, "Se 4p": 9, "Np 6d": 3, "the rest": 2}, "shares_of_the_highest_filled_state_percent": {"Se 4p": 84, "Np 5f": 13, "Hf 5d": 1, "the rest": 2}, "shares_of_the_lowest_empty_state_percent": {"Np 5f": 77, "Hf 5d": 15, "Se 4p": 4, "Np 6d": 2, "the rest": 2}}, "ground_state": {"method": "r²SCAN+rVV10", "program": "our DFT code", "energy_above_hull_meV_per_atom": 63, "magnetic_order": "antiferromagnetic"}, "notes_on_the_results": {"notes": ["Part of Np 6d lies far down, among the s bands, which pull its lower mark down to −12.2 eV, and can pull its centre too, which comes out at −3.76 eV, so neither is given as a value.", "Part of Hf 5d lies far down, among the s bands, which pull its lower mark down to −10.1 eV, and can pull its centre too, which comes out at −3.11 eV, so neither is given as a value.", "Energies are from the valence-band top, and states are counted down to −12 eV, or −17 for Np 6d, Hf 5d and Se 4p. A shell may have gaps between its marks, so its centre is a mean and needn't be a level. Weight in a distant band can pull a mark far out, and the centre too."]}, "run_times": {"this_property": ["Our DFT code, r²SCAN+rVV10 single point with density of states (18 atoms, 48 k-points, 504-point k-mesh for the density of states, spin-polarised): 12 min on 16 vCPUs (Intel Xeon)."]}}